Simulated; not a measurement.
{"formula": "La4RhIrTe2", "space_group": "P2/m", "property": "optical response and colour of a metal", "method": {"name": "r²SCAN+rVV10", "program": "dft", "known_error": "In our tests on 21 metals, its reflectance near 633 nm missed the measured one by 4 percentage points in the median, but by 19 to 28 in copper, TiN and AuAl₂, and in an earlier test by 38 in VN."}, "notes": ["The spectrum is that of independent particles, without local fields or spin–orbit coupling. The free electrons' damping isn't calculated, but taken as 0.1 eV. The transitions between bands are smeared by 0.1 eV, and their lifetimes, which would smooth peaks and dips, are left out.", "A reflectance is a flat surface's at normal incidence, and the colour is that of its mirror reflection in daylight. They and ε are means over polarisations. The film is free-standing and has that mean ε, and the sunlight is AM1.5G. The sphere is far smaller than the wavelength, and a value for a range is a mean over photon energy.", "r²SCAN+rVV10 misplaces the f levels of La, so the transitions from or to them are unreliable.", "The lowest plasmon is taken as the first energy at which ε₁ rises through zero with an ε₂ under 2, or under 5 if that zero is sharp. The strongest peak of energy loss can lie far higher. Over 8 eV ε₁ often grazes zero, so the plasmon can be many eV wide, and another zero could have counted. Its energy hasn't been tested against measurement."], "structure": {"cell": {"a": 7.379, "b": 4.272, "c": 7.968, "beta": 108.01}, "sites": [["La", "2m", 0.2642, 0, 0.7903], ["La", "2n", 0.2384, 0.5, 0.2095], ["Rh", "1a", 0, 0, 0], ["Ir", "1e", 0.5, 0.5, 0], ["Te", "1f", 0, 0.5, 0.5], ["Te", "1g", 0.5, 0, 0.5]], "relaxed_in": "r²SCAN+rVV10", "starting_structure": "a calculated one from the Alexandria database"}, "values": {"unscreened_plasma_energy_of_free_electrons_eV": 3.57, "least_unscreened_plasma_energy_over_polarisations_eV": 3.43, "polarisation_of_plasmon_and_onset": "none, as they are those of the mean ε", "lowest_plasmon_eV": 12.17, "interband_onset_eV": null, "reflectance_percent": {"450 nm": 46, "550 nm": 39, "633 nm": 36, "650 nm": 34}, "permittivity_at_633_nm": {"ε1": 13, "ε2": 7.5}, "interband_ε2": {"0.5 eV": 3.1, "0.75 eV": 5.0, "1 eV": 6.8, "1.25 eV": 6.6, "1.5 eV": 8.4, "2 eV": 8.4, "3 eV": 15, "5 eV": 9.5}, "colour_CIELAB": {"L*": 69, "a*": 2, "b*": -7, "C*": 7}, "sunlight_absorbed_by_an_opaque_piece_percent": 60, "daylight_through_a_10_nm_film_percent": 35, "width_of_hyperbolic_range_eV": 0.0, "absorption_of_a_small_sphere_in_water_um2_per_um3": {"400 to 700 nm": 9.5, "700 to 1350 nm": 6.9}, "mean_interband_ε2_from_800_to_2500_nm": 6.2}, "ground_state": {"method": "r²SCAN+rVV10", "program": "dft", "energy_above_hull_meV_per_atom": 48, "magnetic_order": "none"}, "notes_on_the_results": {"notes": ["The free electrons' plasma energy is 3.57 eV (3.8 perpendicular to the ab plane, 3.5 along b and 3.4 along a). The mean ε₁ first rises through zero at 0.86 eV, but with an ε₂ of 7.9 that is too damped to count as a plasmon. The lowest zero that is sharp, or has little loss, is the plasmon at 12.17 eV.", "Up to 8 eV, the mean ε₂ of the transitions between bands has local peaks of 8.5 at 1.5 eV and 18 at 2.8 eV. It is already over 1 at 0.3 eV, the lowest energy that is looked at, so no onset is given. A clear window, in which it stays under 1 just above the plasmon, is looked for only where the plasmon lies under 5 eV.", "Between 0.5 and 5 eV, a small sphere of it in water absorbs with its most prominent peak at 0.80 eV, where its cross-section for each volume is 10 μm² per μm³ and ε is −3.9 + 7.7i for the polarisation that absorbs most. By 5 eV that cross-section has risen further, to 50. The sphere's plasmon needs ε₁ near −3.5 and a small ε₂.", "From 4.88 eV to 5.16 eV, ε₁ is negative for one polarisation and positive for another, and that is the widest of several such stretches. But to count as hyperbolic it has to be larger in size than ε₂ in both, and no such range is 0.05 eV wide. Within that stretch it comes nearest at 5.02 eV, where ε is −0.61 + 8.9i at 7° from a and 0.73 + 10i nearly perpendicular to the ab plane."]}, "run_times": {"this_property": ["r²SCAN+rVV10 single point with independent-particle optics (8 atoms, 250 k-points, 179 bands, k·p interpolation between the k-points): 61 s on 16 vCPUs (AMD EPYC)."]}}